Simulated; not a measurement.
{"formula": "CdFe2O4", "space_group": "Fd-3m", "property": "the band gap in LAK, TASK, mTASK or HLE17, semilocal stand-ins for a hybrid", "method": {"name": "a meta-GGA made for gaps, starting from the crystal as relaxed in r²SCAN+U (U = 2.5 eV on Fe)", "program": "VASP 6.6.1", "settings": {"functional": "LAK"}, "run_in": "LAK", "in_general": "Each meta-GGA is self-consistent on the ground state's structure and magnetic order, without spin–orbit coupling. In our tests against measured gaps, mean errors for s–p semiconductors and wide-gap insulators were: TASK +0.1 and −0.5 eV, mTASK +0.4 and +0.5, LAK −0.2 and −2.4, HLE17 −0.3 and −1.7, and r²SCAN −0.6 and −2.5. All were low for oxides with empty d shells, and TASK averaged −0.7 in oxides and fluorides. VASP gives the levels, and our own scripts find the band edges. Any check in GPAW calls Libxc through a wrapper of our own for LAK and HLE17, and makes some of its PAW files afresh."}, "structure": {"origin_choice": 2, "cell": {"a": 8.733}, "sites": [["Cd", "8a", 0.125, 0.125, 0.125], ["Fe", "16d", 0.5, 0.5, 0.5], ["O", "32e", 0.2673, 0.2673, 0.2673]], "relaxed_in": "r²SCAN+U (U = 2.5 eV on Fe)", "starting_structure": "a calculated one from the Materials Project"}, "values": {"band_gap_in_LAK_in_eV": 1.84, "excess_of_the_least_direct_gap_over_the_band_gap_in_LAK_in_eV": 0.08}, "notes_on_the_results": {"notes": ["Band gap in LAK, by VASP, on the structure and in the magnetic order that r²SCAN+U gave: 1.84 eV, indirect. The least direct gap is 1.92 eV. That is in the zone of the magnetic cell, which is twice as large as the crystal's primitive cell and folds its bands.", "Band gap in r²SCAN+U itself, by our DFT code in the ground state: 2.40 eV, indirect.", "Moments within atomic spheres in LAK: Fe 3.98 μB (r²SCAN+U has 4.02)."]}, "run_times": {"this_calculation": ["VASP, LAK ground state and band-edge search, including its r²SCAN start (28 atoms, 36 k-points, spin-polarised): 92 min on 16 vCPUs (AMD EPYC)."]}}